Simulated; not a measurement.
{"formula": "Ca3Si8P14", "space_group": "P2_1/c", "property": "self-trapping of a carrier as a small polaron", "of": {"carrier": "electron"}, "method": {"name": "r²SCAN supercell at one k-point, searched from several distortions in PBEsol, with the carrier's self-interaction avoided by taking its energy from an orbital of the distorted, neutral cell and its forces from a run with a twentieth of it", "program": "VASP 6.6.1, with our DFT code for the permittivities", "known_error": "In 34 cases in oxides and halides, of which only three were free holes, it agreed with measurement on whether a carrier traps itself."}, "notes": ["A starting distortion around a single atom was calculated for Ca and Si, and for no other element.", "Only a few of the crystal's bonds and sites were distorted, so a trap elsewhere isn't ruled out.", "The remaining notes are on the crystal's structure and ground state.", "The gap in r²SCAN is typically 20 to 30% too narrow, by our tests."], "structure": {"cell": {"a": 12.176, "b": 13.566, "c": 6.248, "beta": 90.85}, "sites": [["Ca", "2a", 0, 0, 0], ["Ca", "4e", 0.3322, 0.1542, 0.8254], ["Si", "4e", 0.0834, 0.1872, 0.4632], ["Si", "4e", 0.111, 0.6859, 0.0417], ["Si", "4e", 0.3476, 0.5467, 0.8833], ["Si", "4e", 0.3499, 0.6879, 0.3829], ["P", "4e", 0.141, 0.0537, 0.6422], ["P", "4e", 0.1458, 0.1786, 0.129], ["P", "4e", 0.1628, 0.5471, 0.8732], ["P", "4e", 0.167, 0.6736, 0.3871], ["P", "4e", 0.4088, 0.1031, 0.2876], ["P", "4e", 0.4174, 0.5535, 0.2241], ["P", "4e", 0.4244, 0.6795, 0.7165]], "relaxed_in": "r²SCAN", "starting_structure": "a calculated one from the Materials Project"}, "values": {"trapping_energy_eV": 0.0}, "ground_state": {"method": "r²SCAN", "program": "our DFT code", "energy_above_hull_meV_per_atom": 0, "magnetic_order": "none"}, "notes_on_the_results": {"notes": ["The supercell has 100 atoms, and its images lie 12.5 Å apart. In that cell, at one mean-value k-point, away from Γ, VASP relaxed four starting distortions with PBEsol, in which none bound the electron, and then the likeliest of them with r²SCAN. In r²SCAN, at that k-point, the undistorted cell's lowest empty orbital is 44% on P, 41% on Si and 15% on Ca, counting only what lies within spheres about the atoms, which would miss much of it if it is s-like.", "No self-trapped electron was found. From the likeliest starting structure it spread too far to count as localised in both functionals, even when the forces that it exerts on the atoms were artificially increased. So the trapping energy is given as 0. A large polaron, wider than the cell, isn't ruled out."]}, "run_times": {"this_property": ["Our DFT code, r²SCAN single point (50 atoms, 12 k-points): 9 s on 16 vCPUs (AMD EPYC).", "Our DFT code, r²SCAN DFPT Γ-point phonons, permittivity and Born charges with their ground state (50 atoms, 20 k-points, further k-points of its own for the field's response): 7.1 min on 16 vCPUs (AMD EPYC).", "pydefect, finite-size charge corrections: 3 s on 4 vCPUs (Intel Xeon)."]}}